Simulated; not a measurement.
{"formula": "Y5AsSe4", "space_group": "Immm", "property": "electric field gradients and quadrupole couplings", "method": {"name": "r²SCAN", "program": "dft", "known_error": "In our tests on 74 crystals, 83 quadrupole couplings of various elements lay typically 10% from the measured ones, and within 25% four times in five, though small ones can be far off."}, "notes": ["The gradients are for atoms at rest. Vzz is the tensor's principal value of largest size. A coupling is the size of eQVzz/h, for the isotope's tabulated quadrupole moment Q (Stone, IAEA, INDC(NDS)-0833, 2021). A site's number counts its element's sites in the structure's order."], "caution": "Some of these results are doubtful; see the notes after them.", "structure": {"cell": {"a": 4.084, "b": 5.768, "c": 20.413}, "sites": [["Y", "2a", 0, 0, 0], ["Y", "4i", 0, 0, 0.2008], ["Y", "4i", 0, 0, 0.4032], ["As", "2d", 0.5, 0, 0.5], ["Se", "4j", 0.5, 0, 0.1009], ["Se", "4j", 0.5, 0, 0.3007]], "relaxed_in": "r²SCAN", "starting_structure": "a calculated one from the Alexandria database"}, "values": {"sites": {"Y1": {"Vzz_1e21_V_per_m2": -5.47, "asymmetry": 0.01}, "Y2": {"Vzz_1e21_V_per_m2": 0.07, "asymmetry": 0.54}, "Y3": {"Vzz_1e21_V_per_m2": 2.27, "asymmetry": 0.22}, "As": {"Vzz_1e21_V_per_m2": 1.77, "asymmetry": 0.65, "Vzz_axis": "along b (towards a neighbouring Y)", "isotope": "75As", "quadrupole_coupling_size_MHz": 13.3, "highest_NQR_line_MHz": 7.11}, "Se1": {"Vzz_1e21_V_per_m2": -1.04, "asymmetry": 0.29}, "Se2": {"Vzz_1e21_V_per_m2": -0.53, "asymmetry": 0.7}}}, "ground_state": {"method": "r²SCAN", "program": "dft", "energy_above_hull_meV_per_atom": 7, "magnetic_order": "none"}, "notes_on_the_results": {"notes": ["At As, a coarser mesh of k-points changes the gradient by 6%.", "By Löwdin's projections, As's p orbital along the axis of Vzz holds 1.35 electrons, and the two across it 1.36 each on average. These counts move charge from anions to cations, so they compare only between sites with like neighbours, and to about 0.03 electron. In our tests an imbalance of under 0.2 electron followed the gradient poorly.", "At Y1, Y2, Y3, Se1 and Se2, a coarser mesh of k-points may change the gradient by up to a quarter, or by 0.04 × 10²¹ V/m² where it is small."]}, "run_times": {"this_property": ["r²SCAN single point with electric field gradients, 2 runs (10 atoms): 16 s (972 k-points) and 26 s (1,620 k-points) on 16 vCPUs (AMD EPYC).", "r²SCAN single point (10 atoms, 392 k-points): 37 s on 4 vCPUs (AMD EPYC).", "Together these used 14 vCPU-minutes."]}}